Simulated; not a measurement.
{"formula": "AuGeAs", "space_group": "C2", "property": "band gap under pressure", "method": {"name": "r²SCAN, from cells of slightly less and more volume with the shape and atoms relaxed, at 0 K", "program": "dft", "known_error": "In our tests of r²SCAN on nine mostly stiff crystals without moments, the gap's dE/d ln V was on average 1.0 eV from the measured one and its dE/dP 7 meV per GPa, though a soft crystal's error per GPa can be many times that."}, "notes": ["The slopes leave out spin–orbit coupling, which can change them."], "caution": "The crystal's structure or ground state is in some doubt; see the notes after the results.", "structure": {"cell": {"a": 7.51, "b": 6.267, "c": 6.338, "beta": 118.85}, "sites": [["Au", "4c", 0.2486, 0, 0.2468], ["Ge", "4c", 0.1858, 0.3693, 0.0791], ["As", "4c", 0.1853, 0.1255, 0.5851]], "relaxed_in": "r²SCAN", "starting_structure": "a calculated one from the Materials Project"}, "values": {"gap_slope_with_pressure_meV_per_GPa": 27.5, "gap_slope_with_log_volume_eV": -1.71, "least_direct_gap_slope_with_log_volume_eV": -2.82, "hydrostatic_bulk_modulus_GPa": 62.1}, "ground_state": {"method": "r²SCAN", "program": "dft", "energy_above_hull_meV_per_atom": 36, "band_gap_eV": 0.26, "band_gap_with_spin_orbit_eV": 0.27, "magnetic_order": "none"}, "notes_on_the_results": {"notes": ["With 1% less and more volume (steps of 0.01 in ln V), and the shape and atoms relaxed, the pressure changes by +0.63 and −0.61 GPa, which is a bulk modulus of 62.1 GPa. Each 1% of volume changes a by 0.71%, b by 0.06% and c by 0.13%, and the angles too.", "The r²SCAN gap changes by +17 meV when squeezed and by −17 meV when stretched, so dE/d ln V is −1.71 eV and dE/dP is 27.5 meV per GPa.", "The least direct gap changes by +28 meV when squeezed and by −28 meV when stretched, so its dE/d ln V is −2.82 eV and its dE/dP is 45.4 meV per GPa.", "The remaining notes are on the crystal's structure and ground state.", "The crystal lies 36 meV per atom above another structure of this formula, one from our own calculations in space group Cc.", "In r²SCAN, a gap as narrow as this crystal's is often half the real one, or less."]}, "run_times": {"this_property": ["r²SCAN relaxation in a fixed cell, 7 runs (6 atoms, 300 k-points): from 9 s (1 step) to 22 s (5 steps) on 16 vCPUs (AMD EPYC), summing to 2.0 min.", "r²SCAN single point with band energies, 3 runs (6 atoms, 175 k-points, bands at 288 k-points): 12 to 17 s each on 16 vCPUs (AMD EPYC), summing to 45 s.", "Together these used 43 vCPU-minutes."]}}